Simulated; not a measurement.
{"formula": "MgAl2Te2Se2", "space_group": "P1", "property": "lattice thermal conductivity", "of": {"temperature_K": 300}, "method": {"name": "the phonons' Boltzmann equation with three-phonon, four-phonon and isotope scattering, and wave-like tunnelling between branches, on forces from r²SCAN+rVV10", "program": "The DFT code, phono3py 4.13 and FourPhonon 1.3, with our own scripts for the force constants", "known_error": "In our test of r²SCAN near 300 K on 44 crystals that are bonded in three dimensions, it lay typically 13% above single crystals' measured values and 50% above polycrystals', and one in ten was off by a factor of 2."}, "notes": ["Te and Se are ordered here on sites with like surroundings, over which a real sample may mix them at random. The conductivity is the ordered model's. Scattering by disorder is left out, so the disordered alloy's may be several times lower, above all where it mixes unlike masses.", "The conductivity is a mean over directions, for the perfect lattice as it is at 0 K, whether or not that survives to this temperature.", "The force constants were fitted to the forces in 296 randomly displaced supercells, with Born charges found by perturbation theory with r²SCAN.", "The strongest bonds set the cubic forces' share, which says little of a loosely held atom.", "The carriers' medians are weighted by the heat that each mode carries, and that of the free path needn't be the product of the other two. These medians follow whichever modes still carry the heat, so more scattering can raise them.", "Branches are counted from the lowest at each wavevector.", "The phonons' mesh has 1,573 wavevectors, and a listed mode's share of the heat is that of all its equivalent wavevectors together. The modes nearest Γ also stand for the longer waves that the mesh misses, so their shares, and those of the lowest frequencies, depend on the mesh.", "Tunnelling between branches is in the conductivity, and is left out of the shares of the heat and of the medians.", "The grains' walls are taken to scatter every phonon. The values by axis within one grain include tunnelling.", "An element's sites are numbered in the order in which the structure lists them.", "Wavevectors q are in the reciprocal axes of the conventional cell.", "The values leave out spin–orbit coupling.", "The remaining notes are on the crystal's structure and ground state.", "The gap in r²SCAN+rVV10 is typically 20 to 30% too narrow, by our tests."], "values": {"conductivity_W_per_m_K": 6.3, "conductivity_by_axis_W_per_m_K": {"a": 5.4, "b": 5.7, "c": 7.4}, "principal_conductivities_W_per_m_K": [5.3, 5.7, 8.0], "isotopically_pure_conductivity_W_per_m_K": 6.5, "conductivity_in_100_nm_grains_W_per_m_K": 3.4, "conductivity_by_axis_within_one_100_nm_grain_W_per_m_K": {"a": 2.9, "b": 3.1, "c": 3.9}, "frequency_below_which_heat_is_carried_in_100_nm_grains_cm-1": {"50%": 47, "90%": 100}, "percent_of_heat_by_the_lowest_three_branches_in_100_nm_grains": 68, "lattice_thermal_diffusivity_mm2_per_s": 4.8, "isochoric_heat_capacity_MJ_per_m3_K": 1.32, "heat_carriers": {"median_free_path_nm": 85, "median_speed_km_per_s": 2.0, "median_lifetime_ps": 38, "percent_of_heat_capacity_that_carries_half_the_heat": 1.4}, "frequency_below_which_heat_is_carried_cm-1": {"50%": 37, "90%": 88}, "percent_of_heat_by_frequency_cm-1": {"0 to 20": 19, "20 to 40": 37, "40 to 60": 23, "60 to 80": 8, "80 to 100": 7, "100 to 120": 2, "over 120": 4}, "percent_of_heat_by_branch": {"1": 32, "2": 28, "3": 22, "4": 2, "5": 2, "6": 3, "7 to 21": 10}, "modes_that_carry_the_most_heat": [{"branch": 1, "at": "q = (1/13, 0, 0)", "equivalent_wavevectors": 2, "frequency_cm-1": 9, "speed_km_per_s": 2.6, "lifetime_ps": 380, "percent_of_heat": 1.8}, {"branch": 1, "at": "q = (0, 1/11, 0)", "equivalent_wavevectors": 2, "frequency_cm-1": 12, "speed_km_per_s": 2.9, "lifetime_ps": 230, "percent_of_heat": 1.6}, {"branch": 1, "at": "q = (0, 1/11, −1/11)", "equivalent_wavevectors": 2, "frequency_cm-1": 10, "speed_km_per_s": 2.2, "lifetime_ps": 340, "percent_of_heat": 1.3}, {"branch": 3, "at": "q = (0, 1/11, 0)", "equivalent_wavevectors": 2, "frequency_cm-1": 20, "speed_km_per_s": 3.6, "lifetime_ps": 120, "percent_of_heat": 1.3}, {"branch": 3, "at": "q = (1/13, 0, 0)", "equivalent_wavevectors": 2, "frequency_cm-1": 19, "speed_km_per_s": 3.9, "lifetime_ps": 110, "percent_of_heat": 1.2}, {"branch": 3, "at": "q = (0, 0, 1/11)", "equivalent_wavevectors": 2, "frequency_cm-1": 20, "speed_km_per_s": 3.7, "lifetime_ps": 120, "percent_of_heat": 1.2}, {"branch": 3, "at": "q = (0, 1/11, −1/11)", "equivalent_wavevectors": 2, "frequency_cm-1": 25, "speed_km_per_s": 4.3, "lifetime_ps": 73, "percent_of_heat": 1.1}, {"branch": 3, "at": "q = (1/13, 0, −1/11)", "equivalent_wavevectors": 2, "frequency_cm-1": 22, "speed_km_per_s": 4.0, "lifetime_ps": 89, "percent_of_heat": 1.0}], "heat_capacity_weighted_anharmonic_linewidth_percent_of_frequency": 0.8, "cubic_forces_at_classical_thermal_displacements_percent_of_harmonic": 18, "four_phonon_percent_of_heat_carrying_phonons_scattering": 8, "tunnelling_percent_of_conductivity": 1}, "structure": {"cell": {"a": 5.94, "b": 6.008, "c": 6.936, "alpha": 114.33, "beta": 114.49, "gamma": 90.23}, "sites": [["Mg", "1a", 0, 0, 0], ["Al", "1a", 0.2729, 0.7729, 0.4965], ["Al", "1a", 0.4985, 0.5416, 0.9941], ["Te", "1a", 0.1174, 0.1567, 0.7205], ["Te", "1a", 0.8696, 0.4176, 0.2728], ["Se", "1a", 0.3982, 0.8901, 0.2565], ["Se", "1a", 0.6092, 0.6337, 0.7338]], "relaxed_in": "r²SCAN+rVV10", "starting_structure": "a calculated one from the Open Quantum Materials Database"}, "ground_state": {"method": "r²SCAN+rVV10", "program": "dft", "energy_above_hull_meV_per_atom": 15, "magnetic_order": "none"}, "notes_on_the_results": {"notes": ["The direction of the lowest principal value lies 21° from a.", "The conductivity would be 9% higher without four-phonon scattering, and 1% lower in the relaxation-time approximation.", "Our own correction for the longest sound waves, which phono3py's mesh samples poorly, gives 10% of the conductivity.", "By the fitted force constants, the lowest optical mode at Γ is 70 cm⁻¹, with 64% of its kinetic energy on Te (42% on Te2 and 22% on Te1) and 25% on Se (18% on Se1); and the lowest mode of the waves that double the cell, at q = (0, 1/2, 1/2), is 38 cm⁻¹, with 64% of its kinetic energy on Te (34% on Te1 and 30% on Te2), 21% on Se (16% on Se1) and 11% on Al. Under 40 cm⁻¹ the fit can be off by tens of cm⁻¹, and can hide a weak instability. A mode can be low because its atoms are heavy, so these shares needn't show which atom is held most loosely.", "A separate calculation of its harmonic spectrum, by frozen waves, found no imaginary mode at its own wavevectors."]}, "run_times": {"this_property": ["Drawing of randomly displaced supercells: 1 s on 4 vCPUs (AMD EPYC).", "r²SCAN+rVV10 single point, 188 runs: from 5 s (35 atoms, 6 k-points) to 34 s (28 atoms, 12 k-points) on 16 vCPUs, summing to 32 min.", "r²SCAN+rVV10 single point, 112 runs: from 14 s (21 atoms, 9 k-points) to 34 s (28 atoms, 2×2×2 k-mesh) on 4 vCPUs, summing to 37 min.", "r²SCAN DFPT permittivity and Born charges with their ground state (7 atoms, 96 k-points, further k-points of its own for the field's response): 14 s on 16 vCPUs (AMD EPYC).", "phono3py and FourPhonon, phonon Boltzmann transport with three-phonon scattering and randomly sampled four-phonon processes, after a fit of force constants to given forces (7 atoms, 1,573 three-phonon q-points): 11 min on 16 vCPUs (AMD EPYC).", "Together these used 14 vCPU-hours."]}}